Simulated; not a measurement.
{"formula": "LaNiSb", "space_group": "I4_1md", "property": "Bader charges", "method": {"name": "r²SCAN, with Bader's analysis of the density", "program": "our DFT code", "known_error": "In our tests on over 100 crystals, our DFT code's and VASP's mean charges of an element differed by 0.01 e in the median, and by about 0.3 e at most, in perchlorates, where our DFT code's match a calculation with all the electrons."}, "notes": ["A Bader charge is not an oxidation state: in a salt it's usually smaller, and in an alloy it also counts how the atoms share the space.", "Our own script averages the atoms' charges, and gives any maximum of the density on a bond between two like atoms of a non-metal or metalloid to those atoms.", "Electrons between the atoms, as in an electride, count as an atom's unless the density has a maximum there.", "The values leave out spin–orbit coupling."], "caution": "The crystal's structure or ground state is in some doubt; see the notes after the results.", "structure": {"cell": {"a": 4.339, "c": 15.223}, "sites": [["La", "4a", 0, 0, 0], ["Ni", "4a", 0, 0, 0.4164], ["Sb", "4a", 0, 0, 0.5832]], "relaxed_in": "r²SCAN", "starting_structure": "a calculated one from the Alexandria database"}, "values": {"mean_charges_e": {"La": 1.53, "Ni": -0.58, "Sb": -0.95}, "mean_basin_volumes_Å3": {"La": 23.1, "Ni": 19.0, "Sb": 29.6}}, "ground_state": {"method": "r²SCAN", "program": "our DFT code", "energy_above_hull_meV_per_atom": 70, "magnetic_order": "none"}, "notes_on_the_results": {"notes": ["The remaining notes are on the crystal's structure and ground state.", "Another structure of this formula, one from the Materials Project in space group P6_3/mmc, lies 15 meV per atom below the crystal."]}, "run_times": {"this_property": ["Our DFT code, r²SCAN single point with Bader charges (6 atoms, 800 k-points): 48 s on 4 vCPUs (Intel Xeon)."]}}